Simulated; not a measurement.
{"formula": "Li5TcO6", "space_group": "C2/m", "property": "relaxed structure and formation energy", "method": {"name": "r²SCAN", "program": "dft", "known_error": "On oxides and halides in our tests, it missed measured formation enthalpies by 0.07 eV per atom and volumes by 1% on average. Its competing phases and elements may have used any of our builds. Put on one zero, their energies agreed within 0.13 meV per atom in nine of ten, but about one magnetic run in fifty ended in another state."}, "notes": ["A learned potential took the relaxation's first steps, and DFT finished it. No distortion of lower symmetry was looked for, except any that an order of spins or orbitals brings, so the crystal may be unstable against one.", "The hull is built from a list of measured and predicted phases of these elements, in the same method. Most of those were relaxed by a learned potential and then loosely by DFT, which in a few left the potential's cell as it was.", "In our tests the cohesive energies of 22 transition metals missed by 0.4 eV per atom on average, and a compound carries its elements' errors in proportion.", "The density takes Tc's mass number as 98.", "A label such as Li1 counts that element's sites, in the structure's order.", "The formation energy is relative to bcc Li, hcp Tc and O₂ molecules.", "Our list of phases has no other structure of this formula, so none was compared.", "Technetium has no stable isotope, so this crystal is radioactive.", "The gap in r²SCAN is typically 20 to 30% too narrow, by our tests."], "values": {"formation_energy_eV_per_atom": -1.986, "energy_above_hull_meV_per_atom": 0, "cohesive_energy_eV_per_atom": 4.59, "band_gap_eV": 1.69, "gap_is_direct": false, "least_direct_gap_eV": 1.8, "density_g_per_cm3": 3.75, "volume_Å3_per_atom": 8.44, "magnetic_order": "none", "dimensions_of_bonding": 3, "is_polar": false, "nearest_neighbours_Å": {"Tc–O": 1.87, "Li–O": 2.03}, "neighbours": {"Li1": "6 O (4 at 2.03 and 2 at 2.22 Å) [LiO₆ octahedron, angles 82 to 98°]", "Li2": "6 O (2 at 2.04, 2 at 2.10 and 2 at 2.13 Å) [LiO₆ octahedron, angles 80 to 95°]", "Li3": "6 O (2 at 2.04, 2 at 2.05 and 2 at 2.06 Å) [LiO₆ octahedron, angles 81 to 95°]", "Tc": "6 O (2 at 1.87 and 4 at 1.88 Å) [TcO₆ octahedron]", "O1": "1 Tc at 1.87 Å and 5 Li (2 at 2.04, 2 at 2.10 and 1 at 2.22 Å)", "O2": "1 Tc at 1.88 Å and 5 Li at 2.03 to 2.13 Å"}, "shortest_distances_of_other_pairs_Å": {"Li–Li": 2.81, "Li–Tc": 2.87}, "lowest_mixture_of_other_formulas": [{"formula": "Li4TcO5", "space_group": "I4/m", "share_of_atoms": 0.833, "formation_energy_eV_per_atom": -1.974, "structure_is_from": "OQMD"}, {"formula": "Li2O2", "space_group": "P6_3/mmc", "share_of_atoms": 0.167, "formation_energy_eV_per_atom": -1.528, "structure_is_from": "the Materials Project"}], "energy_above_that_mixture_meV_per_atom": -86}, "structure": {"cell": {"a": 5.005, "b": 8.648, "c": 4.977, "beta": 109.93}, "sites": [["Li", "2a", 0, 0, 0], ["Li", "4g", 0, 0.3244, 0], ["Li", "4h", 0, 0.1669, 0.5], ["Tc", "2d", 0, 0.5, 0.5], ["O", "4i", 0.2713, 0, 0.728], ["O", "8j", 0.2312, 0.3463, 0.7341]], "relaxed_in": "r²SCAN", "before_relaxation": {"source": "a calculated one from the Open Quantum Materials Database", "space_group": "C2/m", "cell": {"a": 5.004, "b": 8.646, "c": 4.97, "beta": 109.93}, "sites": [["Li", "2a", 0, 0, 0], ["Li", "4g", 0, 0.323, 0], ["Li", "4h", 0, 0.167, 0.5], ["Tc", "2d", 0, 0.5, 0.5], ["O", "4i", 0.2681, 0, 0.7321], ["O", "8j", 0.2344, 0.3442, 0.7371]]}}, "notes_on_the_results": {"notes": ["Through their 6 O, Li1 and Li2 each share edges with 10 Li and 2 Tc, and corners with 4 Li (Li–O–Li 170 to 172°) and 2 Tc. Through its 6 O, Li3 shares edges with 9 Li and 3 Tc, and corners with 6 Li (Li–O–Li 170 to 172°). Through its 6 O, Tc shares edges with 12 Li, and corners with 6 Li.", "The relaxed crystal is itself among the listed phases, one built by analogy with a form of Li₅ReO₆.", "No moments survive from a start with parallel spins.", "The band gap is indirect, from the zone-boundary point k = (0, 1, 0) to the zone-boundary point k = (0.5, 0.5, −0.5). The least direct gap lies at the zone-boundary point k = (0.5, 0.5, −0.5). Here k is in the reciprocal axes of the conventional cell."]}, "run_times": {"relaxation_and_ground_state": ["The learned potential PET-MAD, first guess at the structure, which DFT may not use (12 atoms): 14 s on 4 vCPUs (AMD EPYC).", "r²SCAN single point, 2 runs (12 atoms): 9 s (100 k-points, spin-polarised) and 12 s (448 k-points) on 4 vCPUs (AMD EPYC).", "r²SCAN relaxation (12 atoms, 100 k-points, 6 steps): 9 s on 4 vCPUs (AMD EPYC).", "r²SCAN single point with band energies (12 atoms, 100 k-points, bands at 193 k-points): 6 s on 16 vCPUs (AMD EPYC).", "r²SCAN single point with band energies, 2 runs (12 atoms, 100 k-points): 6 s (bands at 26 k-points) and 9 s (bands at 51 k-points) on 4 vCPUs (AMD EPYC).", "Together these used 5.5 vCPU-minutes."]}}